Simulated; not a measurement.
{"material": "amorphous Si₅₇H₄₃ at 1.873 g/cm³", "nominal_atomic_percent": {"H": 43.0, "Si": 57.0}, "how_its_cells_were_made": "Learned potentials (NEPs) cooled 6 melts of about 144 atoms (starting temperature 2000 to 2300 K) at 4.4 to 300 K/ps, at the stated density. Of several coolings of each, the amorphous one of lowest energy was annealed by the learned potential PET-MAD. The amorphous ones were 6 from NEP89. VASP, in r²SCAN+rVV10 without spin, then relaxed each glass's atoms at 0 K. Springs hindered gas molecules from forming while it was hot. The density is an input. So fast a quench leaves far more dangling bonds than a real film has, and the composition may really crystallise or unmix.", "cell": "Number 1 of 6. One cell's values scatter about the glass's.", "atoms_in_the_cell": {"H": 62, "Si": 82}, "structure": {"method": "A learned potential's quench, last relaxed in r²SCAN+rVV10 by our DFT code.", "cubic_cell_side_angstrom": 12.8, "positions_angstrom": {"H": [[4.56, 4.46, 10.83], [3.94, 5.13, 1.23], [8.33, 9.63, 8.5], [8.23, 0.08, 5.07], [12.7, 2.06, 4.67], [10.58, 12.09, 5.67], [9.46, 6.22, 4.36], [4.18, 10.21, 7.78], [1.93, 10.97, 8.12], [2.47, 5.09, 3.26], [5.57, 0.9, 7.17], [6.62, 0.77, 11.55], [9.17, 8.56, 12.67], [5.37, 9.93, 11.34], [0.94, 3.49, 6.28], [9.52, 4.47, 5.48], [9.15, 0.97, 7.7], [0.59, 2.65, 9.56], [4.14, 7.13, 10.84], [5.13, 6.84, 7.0], [6.53, 9.63, 7.11], [3.97, 7.85, 0.58], [9.99, 0.47, 3.73], [1.16, 0.01, 8.34], [5.14, 9.93, 0.98], [5.58, 6.49, 0.01], [5.97, 12.31, 5.11], [2.91, 9.54, 10.49], [3.37, 0.77, 8.74], [3.22, 2.12, 7.19], [3.52, 11.76, 10.32], [7.24, 0.26, 8.95], [4.83, 5.84, 8.94], [10.4, 2.29, 8.15], [3.44, 12.02, 0.67], [5.33, 12.22, 8.81], [11.62, 0.35, 8.76], [8.93, 10.75, 6.45], [9.66, 9.71, 4.97], [4.11, 4.35, 6.58], [7.44, 5.08, 5.52], [2.69, 0.15, 6.21], [11.27, 2.55, 10.42], [7.59, 2.27, 9.92], [2.46, 3.06, 11.62], [10.75, 2.54, 2.52], [6.65, 6.85, 10.07], [2.13, 0.97, 10.61], [2.82, 5.2, 12.45], [1.16, 12.12, 11.39], [7.95, 5.23, 8.07], [5.65, 12.33, 1.02], [4.24, 3.58, 8.86], [6.89, 2.86, 7.8], [6.36, 10.36, 9.22], [12.46, 10.56, 8.15], [5.22, 8.23, 8.96], [0.01, 1.83, 7.28], [2.98, 7.1, 3.39], [9.1, 2.33, 5.16], [5.38, 8.29, 2.71], [9.44, 7.61, 6.53]], "Si": [[12.49, 0.35, 1.98], [2.55, 0.34, 4.73], [6.33, 2.06, 6.67], [9.6, 6.88, 10.26], [5.24, 1.32, 11.38], [5.53, 3.66, 11.62], [12.33, 4.61, 4.27], [12.73, 6.76, 3.47], [3.88, 0.76, 0.38], [6.72, 4.55, 2.62], [2.28, 7.75, 8.34], [12.68, 0.42, 7.72], [4.28, 0.04, 9.64], [9.86, 4.87, 0.75], [9.94, 10.79, 2.0], [11.12, 10.85, 10.94], [7.54, 10.59, 2.69], [3.34, 2.42, 4.08], [8.13, 6.08, 1.66], [6.95, 2.21, 2.93], [11.06, 7.79, 2.36], [11.19, 10.07, 8.76], [0.13, 5.5, 10.94], [9.04, 2.95, 12.54], [4.92, 3.46, 5.46], [8.11, 11.35, 11.87], [2.39, 9.74, 5.17], [8.88, 4.93, 9.21], [2.08, 1.64, 11.93], [8.38, 9.18, 4.42], [5.02, 4.13, 1.11], [0.42, 10.91, 11.86], [10.96, 6.17, 11.98], [12.07, 12.07, 5.77], [12.56, 7.8, 5.56], [4.28, 7.16, 9.36], [11.26, 3.94, 2.34], [1.4, 5.34, 0.04], [2.68, 8.57, 0.67], [1.76, 9.09, 11.35], [4.65, 2.07, 2.18], [3.06, 7.51, 4.82], [6.82, 7.32, 0.21], [0.62, 7.55, 9.95], [10.79, 7.0, 6.78], [0.06, 10.02, 5.02], [6.42, 9.28, 5.67], [8.69, 0.03, 8.76], [11.87, 9.88, 2.9], [0.92, 7.22, 1.34], [1.6, 6.66, 6.43], [7.14, 12.19, 0.97], [10.69, 3.73, 8.23], [2.65, 10.68, 1.67], [0.4, 11.05, 1.37], [11.81, 8.09, 0.2], [5.77, 11.07, 4.29], [7.52, 7.79, 10.84], [5.23, 7.28, 5.57], [3.49, 11.22, 3.77], [6.17, 5.31, 4.75], [0.02, 3.98, 9.19], [9.83, 9.91, 12.63], [9.15, 10.73, 7.91], [6.13, 9.04, 1.65], [8.33, 1.35, 1.29], [6.68, 9.98, 10.61], [9.76, 12.73, 10.83], [0.55, 3.64, 1.35], [2.75, 9.9, 7.5], [10.17, 0.26, 2.26], [10.83, 4.75, 6.14], [1.63, 3.87, 3.44], [9.07, 7.27, 3.37], [0.04, 1.72, 0.18], [1.3, 4.52, 7.3], [3.33, 3.5, 7.69], [0.29, 0.68, 4.21], [10.86, 1.84, 11.67], [7.86, 1.51, 4.99], [7.72, 3.53, 10.71], [11.29, 7.8, 8.93]]}}, "density": {"method": "It's an input.", "g_per_cm3": 1.87}, "pressure": {"method": "The static pressure at that density, in r²SCAN+rVV10 by our DFT code.", "known_error": "It was within 1.5 GPa of VASP's in 19 films. It depends on the quench, and isn't a prediction of a deposited film's stress.", "gpa": 3.0}, "thermal_conductivity": {"method": "Calculated by the harmonic theory of Allen and Feldman, in r²SCAN+rVV10 without spin, by our plane-wave PAW DFT code. That relaxed the cell's atoms again at its volume, to 0.003 eV/Å, and found its force constants by perturbation theory, at 500 eV and the k-point (¼, ¼, ¼). They were interpolated to 4×4×4 wavevectors. The long-ranged forces of the Born charges are left out in this cell, where the filled and empty levels at that k-point, which may be a defect's, lie within 0.5 eV, and the levels there are smeared by 0.05 eV. A mode's diffusivity sums its couplings to the others by the heat flux, and we gave that sum's delta function a Gaussian's standard deviation of 1.1 meV, which is four spacings of the lower half of the modes. The modes have Bose–Einstein statistics, and the structure is frozen at every temperature. Anharmonicity, the long free paths of sound waves, any electrons' heat and a film's interfaces are left out.", "known_error": "It failed its check, and can read far too low. For 17 films of silicon nitride, silicon and carbon at room temperature, it gave a median 0.7 of the measured value, and 0.4 to 1.0 for eight in ten. It told them apart no better than one constant does. Hydrogenated silicon came out at a third of the measured value, and a bulk diamond-like carbon at under a tenth. Three carbon films read 0.8 to 1.5 at room temperature, and 0.4 to 0.9 at 100 K.", "at_300_k_w_per_m_k": 0.452, "along_x_y_and_z_at_300_k_w_per_m_k": [0.429, 0.458, 0.468], "by_temperature_w_per_m_k": {"100 K": 0.283, "150 K": 0.354, "200 K": 0.4, "250 K": 0.431, "300 K": 0.452, "400 K": 0.477, "500 K": 0.491, "600 K": 0.499}}, "run_times": ["r²SCAN+rVV10 relaxation, perturbation theory and Allen–Feldman sums in our DFT code (144 atoms): 2,097 s on 16 vCPUs (AMD EPYC)."]}